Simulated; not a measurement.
{"formula": "AcUZrS6", "space_group": "P-31c", "property": "electric field gradients and quadrupole couplings", "method": {"name": "r²SCAN+rVV10", "program": "dft", "known_error": "In our tests on 74 crystals, none a known magnet or with a U, 83 quadrupole couplings lay typically 10% from the measured ones, but small ones can be far off, and in four salts with nearly degenerate d orbitals Fe's Mössbauer splittings were mostly 1.6 to 3 times too large."}, "notes": ["The gradients are for atoms at rest. Vzz is the tensor's principal value of largest size. A coupling is the size of eQVzz/h, for the isotope's tabulated quadrupole moment Q (Stone, IAEA, INDC(NDS)-0833, 2021).", "Spin–orbit coupling is left out, which can move the gradients at and beside U. In our tests it moved some heavy elements' by next to nothing, and Bi's in Bi₂Se₃ by over half.", "We haven't compared a gradient at Ac with measurement, so the known error doesn't cover it.", "The gradients are those of the magnetic state, whose order, uneven filling of the orbitals or slight distortion can give a site a gradient or an asymmetry that the structure's symmetry forbids. Where it makes a site's atoms differ, the largest is given. An NQR line leaves out the hyperfine field of that order, which would split it.", "The remaining notes are on the crystal's structure and ground state.", "A partly filled 5f shell has several states in r²SCAN, and a calculation can end in one that is up to 0.1 eV per atom above the lowest, with another gap and another ranking of the magnetic orders.", "The ground state's moments on uranium are the spins alone, without the orbital moments that spin–orbit coupling brings. The real moments on uranium, and their order, may be quite different, or they may vanish.", "r²SCAN puts the filled 5f levels of uranium too high and the empty ones too low, so the real gap may be much wider than r²SCAN's.", "With spin–orbit coupling a gap in r²SCAN+rVV10 is usually too narrow, so it needn't be nearer the real one than the gap without.", "r²SCAN+rVV10 can choose the wrong magnetic order, or give one to a crystal that really has none."], "caution": "The crystal's structure or ground state is in some doubt; see the notes after the results.", "values": {"sites": {"Ac": {"Vzz_1e21_V_per_m2": 1.21, "asymmetry": 0.02}, "U": {"Vzz_1e21_V_per_m2": null}, "Zr": {"Vzz_1e21_V_per_m2": -1.84, "asymmetry": 0.0, "isotope": "91Zr", "quadrupole_coupling_size_MHz": 7.81, "highest_NQR_line_MHz": 2.34}, "S": {"Vzz_1e21_V_per_m2": 1.48, "asymmetry": 0.52, "Vzz_axis": "at 23° to its shortest bond (to Zr)", "isotope": "33S", "quadrupole_coupling_size_MHz": 2.49, "highest_NQR_line_MHz": 1.3}}}, "structure": {"cell": {"a": 6.697, "c": 12.55}, "sites": [["Ac", "2b", 0, 0, 0], ["U", "2c", "1/3", "2/3", 0.25], ["Zr", "2d", "2/3", "1/3", 0.25], ["S", "12i", 0.0055, 0.3749, 0.6318]], "relaxed_in": "r²SCAN+rVV10", "starting_structure": "a calculated one from the Alexandria database"}, "ground_state": {"method": "r²SCAN+rVV10", "program": "dft", "energy_above_hull_meV_per_atom": 92, "magnetic_order": "antiferromagnetic"}, "notes_on_the_results": {"notes": ["In 10²¹ V/m², Vzz comes out as −2.26 (asymmetry 0.02) at U. That isn't given as a value, since the f shell may be partly filled, and this calculation can't be relied on for which of its orbitals are filled.", "By Löwdin's projections, S's p orbital along the axis of Vzz holds 1.52 electrons, and the two across it 1.54 each on average. These counts move charge from anions to cations, so they compare only between sites with like neighbours, and to about 0.03 electron. In our tests an imbalance of under 0.2 electron followed the gradient poorly.", "The remaining notes are on the crystal's structure and ground state.", "The ground state's band edges weren't searched for again with spin–orbit coupling, so its gap with that may be too wide."]}, "run_times": {"this_property": ["r²SCAN+rVV10 single point with electric field gradients (36 atoms, 54 k-points, spin-polarised): 95 s on 16 vCPUs (Intel Xeon).", "r²SCAN+rVV10 single point (36 atoms, 54 k-points, spin-polarised): 3.1 min on 16 vCPUs (Intel Xeon).", "Together these used 75 vCPU-minutes."]}}